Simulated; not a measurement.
{"formula": "PdSe2", "space_group": "P2_1/c", "property": "point defect", "of": {"defect": "P on Se's site"}, "method": {"name": "HSE06 supercell at one k-point, with the atoms held where r²SCAN+rVV10 left them after a search in PBEsol, and corrected for its size", "program": "VASP 6.6.1, with our DFT code for the band gap and the permittivities, and pydefect 0.10.1 for the correction"}, "notes": ["Charges from +1 to −1 were calculated, in a supercell of 48 atoms whose images lie 10.1 Å apart. There, at one mean-value k-point, away from Γ, VASP relaxed ten defect structures with PBEsol, and then, with r²SCAN+rVV10, the best at each charge that the defect held. A relaxation stops, often at its first step in the second functional, once it is predicted to gain under 4 meV more in the first or 8 meV in the second, and that gain is counted. One that runs out of steps may have up to 50 meV left. The size correction (after Kumagai and Oba) uses a static permittivity of 9.0 to 18.1 by axis.", "This method has missed carriers that trap themselves on low-spin Co in its oxides, so it may miss one on Pd here, and a level near a band edge may in truth be deeper.", "Only the nearest neighbours are listed, so longer bonds may be left out."], "caution": "Some of these results are doubtful; see the notes after them.", "values": {"host_band_gap_eV": 1.04, "stable_charges": [1, 0, -1], "transition_levels": [{"charges": "+1/0", "above_valence_band_eV": 0.06, "below_conduction_band_eV": 0.98}, {"charges": "0/-1", "above_valence_band_eV": 0.53, "below_conduction_band_eV": 0.51}]}, "structure": {"cell": {"a": 4.176, "b": 5.723, "c": 5.88, "beta": 110.62}, "sites": [["Pd", "2a", 0, 0, 0], ["Se", "4e", 0.191, 0.1098, 0.6658]], "relaxed_in": "r²SCAN+rVV10", "starting_structure": "a calculated one from the Alexandria database"}, "ground_state": {"method": "r²SCAN+rVV10", "program": "our DFT code", "energy_above_hull_meV_per_atom": 10, "magnetic_order": "none"}, "notes_on_the_results": {"notes": ["VASP then ran HSE06 on three of the defect's structures and on the perfect cell, with the atoms held. Those are the states that were stable in r²SCAN or might become so, and the hybrid hasn't tested any other charge. The valence-band top is the perfect cell's highest level, moved by r²SCAN's step from its k-point to the true top, and the gap of 1.0 eV is HSE06's by our DFT code.", "As the Fermi level rises through the gap, the defect's charge goes from +1 to 0, then −1. (+1/0) lies 0.06 eV above the valence-band top and 0.98 eV below the conduction-band bottom. (0/−1) lies 0.53 eV above the valence-band top and 0.51 eV below the conduction-band bottom.", "Counting from the valence-band top, the study from r²SCAN+rVV10's energies, in the same gap, has (+1/0) at 0.29 eV; (0/−1) at 0.62 eV. Not all of that study's levels are settled.", "At a charge of −1, it has 3 Pd at 2.33 to 2.82 Å and 1 Se at 2.33 Å, where Se had 1 Se at 2.40 Å and 2 Pd at 2.45 Å. At a charge of 0, with one unpaired electron and 45% of the atoms' spin on one P and one Pd, it has 1 Se at 2.29 Å and 3 Pd at 2.32 to 2.68 Å, where Se had 1 Se at 2.40 Å and 2 Pd at 2.45 Å, and lies 0.3 Å off the site. At a charge of +1, it has 1 Se at 2.25 Å and 3 Pd at 2.28 to 2.56 Å, where Se had 1 Se at 2.40 Å and 2 Pd at 2.45 Å.", "The level (+1/0) lies so near the valence-band top that the charge +1 may not be stable.", "The remaining notes are on the crystal's structure and ground state.", "The crystal lies 10 meV per atom above another structure of this formula, one built by analogy with a form of PtSe₂, in space group P-3m1.", "In r²SCAN+rVV10, a gap as narrow as this crystal's is often half the real one, or less."], "on_the_method": {"known_error": "Only two deep acceptors' levels were checked, which were 0.06 and 0.13 eV deeper than measured."}}, "run_times": {"this_property": ["Our DFT code, r²SCAN single point, 2 runs (6 atoms): 7 s (72 k-points) and 16 s (320 k-points) on 4 vCPUs (AMD EPYC).", "Our DFT code, r²SCAN single point with band energies (6 atoms, 162 k-points, bands at 277 k-points): 10 s on 16 vCPUs (AMD EPYC).", "Our DFT code, r²SCAN single point with band energies, 2 runs (6 atoms, 162 k-points): 10 s (bands at 15 k-points) and 12 s (bands at 44 k-points) on 4 vCPUs (AMD EPYC).", "Our DFT code, HSE06 single point with band energies (6 atoms, 126 k-points, bands at 8 k-points): 2.4 min on 16 vCPUs (Intel Xeon).", "Our DFT code, r²SCAN single point with band energies (6 atoms, 160 k-points, bands at 4 k-points): 16 s on 4 vCPUs (Intel Xeon).", "Our DFT code, r²SCAN DFPT Γ-point phonons, permittivity and Born charges with their ground state (6 atoms, 320 k-points, further k-points of its own for the field's response): 1.8 min on 16 vCPUs (Intel Xeon).", "pydefect, finite-size charge corrections, 10 runs: 1 to 3 s each on 4 vCPUs (AMD EPYC), summing to 20 s.", "Its runs, timed or not, include those on the perfect crystal, and the semilocal search for the defect's structures."]}}